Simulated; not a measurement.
{"formula": "C13H9Cu2IN4", "space_group": "P2_1/m", "property": "refractive index and optical absorption", "method": {"name": "r²SCAN+rVV10 by independent particles, moved to HSE06's gap, without excitons, local fields, phonons or spin–orbit coupling", "program": "dft", "known_error": "In our tests on 54 crystals with direct gaps over 1.2 eV, it missed the refractive index measured below the gap by 3% on average, while Abbe numbers were about a quarter too high, and absorption near the edge was often only half the measured."}, "notes": ["Local fields would lower the index and the absorption most for light polarised perpendicular to its chains. If p, d or f levels of I form a band edge, spin–orbit coupling mixes them, which can brighten a weak or forbidden transition, though not one that parity forbids, and can shrink the spread between polarisations.", "The onsets share the error of HSE06's gap. In our tests on 80 compounds of Cu or Ag, HSE06 missed the measured gap by 0.35 eV on average, and was usually too narrow.", "Coordinates of k are in the reciprocal axes of the conventional cell.", "The remaining notes are on the crystal's structure and ground state.", "r²SCAN binds monovalent Cu in halides too weakly against divalent Cu and the metal, by 0.3 to 0.5 eV for each Cu atom in our tests against measurement. So it makes the real CuCl, CuBr and CuI unstable, and halides with less Cu too stable.", "r²SCAN+rVV10 puts Cu's and Ag's filled d levels too high, so such a compound's gap is typically 0.6 to 1.1 eV too narrow, and can close."], "caution": "Some of these results are doubtful; see the notes after them.", "structure": {"cell": {"a": 5.416, "b": 15.337, "c": 7.422, "beta": 89.76}, "sites": [["Cu", "4f", 0.0501, 0.1496, 0.1096], ["C", "2e", 0.5088, 0.25, 0.7839], ["C", "4f", 0.2456, 0.5215, 0.1512], ["C", "4f", 0.3299, 0.5255, 0.6835], ["C", "4f", 0.3622, 0.678, 0.1525], ["C", "4f", 0.3681, 0.0619, 0.7211], ["C", "4f", 0.413, 0.5871, 0.193], ["C", "4f", 0.4943, 0.0867, 0.2675], ["N", "4f", 0.17, 0.7058, 0.0502], ["N", "4f", 0.2837, 0.0636, 0.1847], ["H", "2e", 0.3524, 0.25, 0.6946], ["H", "4f", 0.0715, 0.5388, 0.089], ["H", "4f", 0.1659, 0.5477, 0.6139], ["H", "4f", 0.2324, 0.1105, 0.6826], ["H", "4f", 0.4812, 0.6554, 0.7037], ["I", "2e", 0.0045, 0.25, 0.4127]], "relaxed_in": "r²SCAN+rVV10", "starting_structure": "a measured one from the Crystallography Open Database"}, "values": {"refractive_index_at_long_wavelengths": 2.08, "electronic_permittivity": 4.31, "refractive_index_at_589_nm": 2.23, "refractive_index_at_589_nm_by_polarisation": {"at 31° from c": 1.86, "at 31° from a": 2.28, "along b": 2.51}, "birefringence_at_long_wavelengths": 0.536, "birefringence_at_589_nm": 0.649, "abbe_number": null, "onset_of_direct_absorption_at_1_per_μm_eV": 2.58, "onset_above_band_gap_eV": 0.19, "onset_of_direct_absorption_at_10_per_μm_eV": 2.84, "direct_absorption_at_589_nm_per_μm": 0, "efficiency_of_an_ideal_solar_cell_0.5_μm_thick_by_direct_absorption_percent": 10.2}, "ground_state": {"method": "r²SCAN+rVV10", "program": "dft", "energy_above_hull_meV_per_atom": 230, "magnetic_order": "none"}, "notes_on_the_results": {"notes": ["Every transition is moved up by 0.99 eV, which makes the least direct gap 2.41 eV, as in HSE06. That is also its band gap, to within 0.02 eV.", "The transition across r²SCAN+rVV10's least direct gap, at the zone-boundary point k = (0, 0, 0.5), is forbidden or nearly so: its Kane energy 2|p|²/m is under 0.01 eV. The first transition at that point whose mean Kane energy is 1 eV or more lies 2.90 eV higher.", "Some polarisation reaches 1 per μm at 2.55 eV, and at 2.75 eV all of them do, a spread of 0.20 eV. The first polarisation lies at 38° from a and the last at 32° from c, 85° apart.", "Up to 9 eV, the mean ε₂, smoothed by 0.1 eV, has 5 peaks, of which the lowest in energy and the most prominent are 4.2 at 3.7 eV, 2.8 at 5.2 eV, 3.7 at 6.2 eV and 3.5 at 7.0 eV.", "The mean index rises by 0.2235 from 656 to 486 nm, for an Abbe number of 5.5, which doesn't count, since the crystal absorbs at or near those wavelengths.", "Sunlight (AM1.5G) offers 7.6 mA/cm² above the band gap of 2.39 eV, of which a film 500 nm thick on a mirror, with no reflection at its front, absorbs 5.3. With only the radiative loss of a perfect absorber with that gap, a film's efficiency would be 10.2%.", "Spin–orbit coupling, which is left out, narrows the least direct gap by 0.05 eV, and may move the onsets by as much.", "The remaining notes are on the crystal's structure and ground state.", "Its volume ends 6% smaller than in the measured structure from which it began. The calculation leaves out thermal and zero-point expansion."]}, "run_times": {"this_property": ["HSE06 single point with band energies (58 atoms, 20 k-points, bands at 7 k-points): 37 s on 32 vCPUs (AMD EPYC).", "r²SCAN+rVV10 single point with independent-particle optics (58 atoms, 36 k-points, 18-point k-mesh for the optics, 282 bands, k·p interpolation between the k-points): 54 s on 16 vCPUs (AMD EPYC).", "r²SCAN+rVV10 single point with independent-particle optics (58 atoms, 36 k-points, 1 k-point for the optics, 70 empty bands): 47 s on 16 vCPUs (AMD EPYC).", "Together these used 47 vCPU-minutes."]}}